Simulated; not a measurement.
{"formula": "Cs2RbCaF5", "space_group": "Immm", "property": "effective masses", "method": {"name": "r²SCAN without spin–orbit coupling or phonons, as the bare bands' conductivity masses, averaged over each edge's carriers at 300 K", "program": "The DFT code and BoltzTraP2 26.3.1", "known_error": "We have no test on bands as narrow as its holes', whose masses depend strongly on the functional, and whose real carriers often hop as small polarons, while in our tests the electrons' masses of 12 semiconductors were 8% off HSE06's."}, "notes": ["A carrier's mass is the harmonic mean over directions.", "The distance to the next band is the least at one k-point, among the states within 0.1 eV of the edge.", "The remaining notes are on the crystal's structure and ground state.", "The gap of a halide in r²SCAN is typically 25 to 35% too narrow, by our tests."], "structure": {"cell": {"a": 4.399, "b": 6.54, "c": 13.988}, "sites": [["Cs", "4i", 0, 0, 0.2844], ["Rb", "2b", 0, 0.5, 0.5], ["Ca", "2d", 0.5, 0, 0.5], ["F", "2c", 0.5, 0.5, 0], ["F", "8l", 0, 0.2588, 0.1153]], "relaxed_in": "r²SCAN", "starting_structure": "a calculated one from the Alexandria database"}, "values": {"electron_mass_mₑ": 0.53, "electron_masses_by_direction_mₑ": {"along b": 0.48, "along a": 0.49, "along c": 0.65}, "electron_density_of_states_mass_mₑ": 0.53, "effective_density_of_conduction_states_at_300_K_per_cm3": 9.5e+18, "conduction_bottom_at": "Γ", "distance_to_the_next_conduction_band_eV": 0.68, "hole_mass_mₑ": 7.6, "hole_masses_by_direction_mₑ": {"along b": 4.5, "along c": 8.2, "along a": 21}, "hole_density_of_states_mass_mₑ": 9.6, "effective_density_of_valence_states_at_300_K_per_cm3": 7.5e+20, "valence_top_at": "Γ", "distance_to_the_next_valence_band_eV": 0.01}, "ground_state": {"method": "r²SCAN", "program": "dft", "energy_above_hull_meV_per_atom": 49, "magnetic_order": "none"}, "run_times": {"this_property": ["r²SCAN single point with band energies, 2 runs (9 atoms, 48 k-points): 17 s (bands at 65 k-points) and 17 s (bands at 86 k-points) on 4 vCPUs (Intel Xeon).", "r²SCAN single point with band energies, 3 runs (9 atoms, 48 k-points): from 13 s to 20 s (both of those: bands at 320 k-points) on 16 vCPUs (Intel Xeon), summing to 49 s.", "BoltzTraP2, band interpolation and Boltzmann transport (9 atoms, 10 bands, 307 irreducible k-points): 7 s on 4 vCPUs (Intel Xeon).", "Together these used 16 vCPU-minutes."]}}